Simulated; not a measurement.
{"formula": "Ti5B2P", "space_group": "I4/mcm", "property": "Bader charges", "method": {"name": "r²SCAN, with Bader's analysis of the density", "program": "our DFT code", "known_error": "In our tests on over 100 crystals, our DFT code's and VASP's mean charges of an element differed by 0.01 e in the median, and by about 0.3 e at most, in perchlorates, where our DFT code's match a calculation with all the electrons."}, "notes": ["Sites are numbered by element in the order of the structure's list, and are given only where an element's atoms differ by 0.05 e or more.", "A Bader charge is not an oxidation state: in a salt it's usually smaller, and in an alloy it also counts how the atoms share the space.", "Our own script averages the atoms' charges, and gives any maximum of the density on a bond between two like atoms of a non-metal or metalloid to those atoms.", "Electrons between the atoms, as in an electride, count as an atom's unless the density has a maximum there.", "The remaining notes are on the crystal's structure and ground state.", "r²SCAN can give a metal moments that are too large, or that the real one lacks, and can choose the wrong order."], "values": {"mean_charges_e": {"Ti": 1.17, "B": -1.8, "P": -2.22}, "charges_of_unlike_sites_e": {"Ti1": 1.08, "Ti2": 1.19}, "mean_basin_volumes_Å3": {"Ti": 10.8, "B": 13.6, "P": 22.0}}, "structure": {"cell": {"a": 6.027, "c": 11.399}, "sites": [["Ti", "4c", 0, 0, 0], ["Ti", "16l", 0.1728, 0.6728, 0.1375], ["B", "8h", 0.3911, 0.8911, 0], ["P", "4a", 0, 0, 0.25]], "relaxed_in": "r²SCAN", "starting_structure": "a calculated one from the Alexandria database"}, "ground_state": {"method": "r²SCAN", "program": "our DFT code", "energy_above_hull_meV_per_atom": 54, "magnetic_order": "antiferromagnetic"}, "run_times": {"this_property": ["Our DFT code, r²SCAN single point with Bader charges (32 atoms, 216 k-points, spin-polarised): 1.7 min on 16 vCPUs (AMD EPYC)."]}}